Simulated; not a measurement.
{"formula": "ZnBeCr4S8", "space_group": "F-43m", "property": "band gap", "method": {"name": "HSE06, without phonons or spin–orbit coupling", "program": "dft", "known_error": "In our tests on 44 magnetic insulators of 3d metals, HSE06 missed the measured gap, mostly an edge of absorption, by 0.7 eV on average, and was usually too wide."}, "notes": ["Whether the gap is direct is judged in the zone of the magnetic cell, which is twice as large as the crystal's primitive cell and folds its bands.", "HSE06 can open a false gap in a magnetic chalcogenide, pnictide or intermetallic compound of V, Cr, Fe, Co or Ni that is really a metal, or make a real gap far too wide: in one of our tests three times the measured one.", "The remaining notes are on the crystal's structure and ground state.", "r²SCAN can choose the wrong magnetic order, or give one to a crystal that really has none."], "caution": "The crystal's structure or ground state is in some doubt; see the notes after the results.", "structure": {"cell": {"a": 9.84}, "sites": [["Zn", "4a", 0, 0, 0], ["Be", "4c", 0.25, 0.25, 0.25], ["Cr", "16e", 0.6233, 0.6233, 0.6233], ["S", "16e", 0.3774, 0.3774, 0.3774], ["S", "16e", 0.8651, 0.8651, 0.8651]], "relaxed_in": "r²SCAN", "starting_structure": "a calculated one, made by putting other elements into a structure from the Materials Project or the Crystallography Open Database and relaxing it with the learned potential PET-OMat"}, "values": {"band_gap_eV": 2.39, "gap_type": "indirect, but nearly direct", "least_direct_gap_eV": 2.41}, "ground_state": {"method": "r²SCAN", "program": "dft", "energy_above_hull_meV_per_atom": 4, "band_gap_eV": 1.56, "magnetic_order": "antiferromagnetic"}, "notes_on_the_results": {"notes": ["The remaining notes are on the crystal's structure and ground state.", "In its magnetic order, a distortion strains the crystal by up to 0.3% and shifts atoms by up to 0.01 Å, which is averaged out in the structure that is given."]}, "run_times": {"this_property": ["HSE06 single point with band energies (28 atoms, 3×3×3 k-mesh, bands at 6 k-points, spin-polarised): 72 s on 16 vCPUs (Intel Xeon)."]}}